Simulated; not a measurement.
{"formula": "C13H16O3Si", "space_group": "Cc", "property": "relaxed structure and formation energy", "method": {"name": "r²SCAN+rVV10", "program": "dft", "known_error": "On molecular and organic crystals with hydrogen in our tests, none with a Hubbard U, it put 14 formation energies 0.1 eV per atom below their measured enthalpies, and made volumes 5% too small, on average. Its competing phases and elements may have used any of our builds. Put on one zero, their energies agreed within 0.13 meV per atom in nine of ten, but about one magnetic run in fifty ended in another state."}, "notes": ["The hull is built from a list of measured and predicted phases of these elements, in the same method. Most of those were relaxed by a learned potential and then loosely by DFT, which in a few left the potential's cell as it was.", "The formation energy leaves out zero-point energy, which matters with so much hydrogen.", "The cohesive energy is relative to free atoms, and not to free molecules.", "An organic compound can lie far above the hull and still keep, since its bonds change only over high barriers.", "The groups are judged by their atoms' distances, and leave out bonds to metals.", "A label such as H1 counts that element's sites, in the structure's order.", "Our list of phases has no other structure of this formula, so none was compared.", "In a crystal of molecules, the gap in r²SCAN+rVV10 was typically 35 to 45% narrower than by G₀W₀ in our tests."], "values": {"formation_energy_eV_per_atom": -0.227, "energy_above_hull_meV_per_atom": 284, "cohesive_energy_eV_per_atom": 4.8, "band_gap_eV": 3.13, "gap_is_direct": true, "least_direct_gap_eV": 3.13, "density_g_per_cm3": 1.36, "volume_Å3_per_atom": 9.22, "magnetic_order": "none", "covalent_groups_of_non_metals_per_formula_unit": {"C13H16O3Si": 1}, "dimensions_of_bonding": 0, "is_polar": true, "nearest_neighbours_Å": {"H–C": 1.08, "C–O": 1.21, "C–C": 1.35, "Si–C": 1.87}, "neighbours": {"H1, H2, H3, H4, H5, H6, H7, H8, H9, H10, H11, H12, H13, H14, H15 and H16": "1 C at 1.08 to 1.10 Å", "Si": "4 C (3 at 1.87 and 1 at 1.92 Å) [SiC₄ tetrahedron]", "C1": "1 H at 1.10 Å, 2 C at 1.48 and 1.55 Å (C–C–C 110°) and 1 Si at 1.92 Å", "C2": "2 H at 1.09 and 1.10 Å (107° apart) and 2 C at 1.49 and 1.55 Å (C–C–C 111°)", "C3": "2 O at 1.21 and 1.37 Å and 1 C at 1.46 Å", "C4, C6, C7 and C9": "3 C at 1.35 to 1.49 Å", "C5, C12 and C13": "3 H at 1.09 Å and 1 Si at 1.87 Å", "C8 and C11": "1 H at 1.08 Å, 1 C at 1.35 to 1.36 Å and 1 O at 1.36 to 1.38 Å (C–C–O 110°)", "C10": "2 H at 1.09 and 1.10 Å (108° apart), 1 O at 1.44 Å and 1 C at 1.48 Å (O–C–C 105°)", "O1": "1 C at 1.21 Å", "O2 and O3": "2 C at 1.36 to 1.44 Å (107 to 109° apart)"}, "lowest_mixture_of_other_formulas": [{"formula": "CH4", "space_group": "I-43m", "share_of_atoms": 0.53, "formation_energy_eV_per_atom": -0.258, "structure_is_from": "the Materials Project"}, {"formula": "C", "share_of_atoms": 0.288}, {"formula": "H2O", "space_group": "R-3", "share_of_atoms": 0.091, "formation_energy_eV_per_atom": -1.067, "structure_is_from": "the Materials Project"}, {"formula": "SiO2", "space_group": "P3_221", "share_of_atoms": 0.091, "formation_energy_eV_per_atom": -3.055, "structure_is_from": "the Materials Project"}], "energy_above_that_mixture_meV_per_atom": 284}, "structure": {"cell": {"a": 17.086, "b": 7.327, "c": 12.512, "beta": 129.01}, "sites": [["H", "4a", 0, 0.0101, 0], ["H", "4a", -0.0036, 0.2968, 0.4957], ["H", "4a", 0.0244, 0.302, 0.3827], ["H", "4a", 0.1482, 0.2262, 0.335], ["H", "4a", 0.1772, 0.4433, 0.3054], ["H", "4a", 0.179, 0.0632, 0.7066], ["H", "4a", 0.2025, 0.2442, 0.2532], ["H", "4a", 0.2925, 0.3254, 0.976], ["H", "4a", 0.324, 0.2099, 0.1227], ["H", "4a", 0.3657, 0.0023, 0.4985], ["H", "4a", 0.3979, 0.3931, 0.7642], ["H", "4a", 0.3826, 0.3971, 0.435], ["H", "4a", 0.4148, 0.0971, 0.6589], ["H", "4a", 0.4646, 0.482, 0.6064], ["H", "4a", 0.452, 0.0952, 0.3587], ["H", "4a", 0.4708, 0.1006, 0.1518], ["Si", "4a", 0.0195, 0.3214, 0.0916], ["C", "4a", 0.0262, 0.4302, 0.958], ["C", "4a", 0.0448, 0.3612, 0.4778], ["C", "4a", 0.0993, 0.1663, 0.8997], ["C", "4a", 0.1056, 0.3398, 0.9615], ["C", "4a", 0.1487, 0.3072, 0.262], ["C", "4a", 0.1534, 0.3186, 0.5899], ["C", "4a", 0.2014, 0.4014, 0.0347], ["C", "4a", 0.2024, 0.1798, 0.6806], ["C", "4a", 0.2307, 0.4325, 0.6107], ["C", "4a", 0.2617, 0.2689, 1.0236], ["C", "4a", 0.3208, 0.3537, 0.7124], ["C", "4a", 0.4356, 0.0301, 0.6019], ["C", "4a", 0.4614, 0.4091, 0.5274], ["O", "4a", 0.0281, 0.0643, 0.8259], ["O", "4a", 0.1919, 0.1261, 0.9369], ["O", "4a", 0.305, 0.1996, 0.7565]], "relaxed_in": "r²SCAN+rVV10", "before_relaxation": {"source": "a measured one from the Crystallography Open Database", "space_group": "Cc", "cell": {"a": 17.524, "b": 7.44, "c": 12.906, "beta": 129.61}, "sites": [["H", "4a", 0, 0.0218, 0], ["H", "4a", 0.0024, 0.3048, 0.4853], ["H", "4a", 0.018, 0.3028, 0.3757], ["H", "4a", 0.1325, 0.2565, 0.2995], ["H", "4a", 0.1663, 0.4315, 0.266], ["H", "4a", 0.1697, 0.0922, 0.67], ["H", "4a", 0.1807, 0.2364, 0.2285], ["H", "4a", 0.2727, 0.3281, 0.9526], ["H", "4a", 0.302, 0.2152, 0.08], ["H", "4a", 0.3629, 0.0237, 0.4856], ["H", "4a", 0.3748, 0.4093, 0.7168], ["H", "4a", 0.3914, 0.394, 0.4162], ["H", "4a", 0.4206, 0.0878, 0.6373], ["H", "4a", 0.4498, 0.4576, 0.5682], ["H", "4a", 0.4539, 0.0817, 0.3472], ["H", "4a", 0.4563, 0.0881, 0.1074], ["Si", "4a", 0.0119, 0.3264, 0.0663], ["C", "4a", 0.0196, 0.4354, 0.9385], ["C", "4a", 0.0404, 0.3592, 0.4605], ["C", "4a", 0.0849, 0.1764, 0.8706], ["C", "4a", 0.0959, 0.3431, 0.9393], ["C", "4a", 0.1379, 0.3109, 0.2352], ["C", "4a", 0.1497, 0.3223, 0.5705], ["C", "4a", 0.1901, 0.4002, 0.0098], ["C", "4a", 0.1995, 0.1885, 0.6589], ["C", "4a", 0.223, 0.4372, 0.5874], ["C", "4a", 0.2463, 0.2689, 0.9926], ["C", "4a", 0.3129, 0.3625, 0.6854], ["C", "4a", 0.4279, 0.0325, 0.5752], ["C", "4a", 0.4567, 0.4032, 0.5054], ["O", "4a", 0.0133, 0.0838, 0.7955], ["O", "4a", 0.1741, 0.1351, 0.9036], ["O", "4a", 0.3005, 0.2093, 0.7321]]}}, "measured": ["Measured at 173 K: a = 17.524 Å, b = 7.440 Å, c = 12.906 Å and β = 129.61° (Journal of Organic Chemistry, 2007; COD 4022753). The relaxed volume is 6.1% smaller. In the measured cell, the relaxed fractional coordinates put every atom but H within 0.17 Å of its measured place, and every H within 0.27 Å. A measured place of H is often rough, above all where it was found with X-rays, which hardly see H and put it too near the atom that it is bonded to."], "notes_on_the_results": {"notes": ["DFT reaches this structure both by itself and after a learned potential has taken the relaxation's first steps. No distortion of lower symmetry was looked for, except any that an order of spins or orbitals brings, so the crystal may be unstable against one.", "Its volume ends 6% smaller than in the measured structure from which it began. The calculation leaves out thermal and zero-point expansion.", "The strongest bonds, judged by their lengths, form separate H₁₆SiC₁₃O₃ groups, and the shortest contact between those is H–H at 2.21 Å. Between atoms other than H it is C–O at 3.22 Å.", "The formation energy is relative to H₂ molecules, diamond Si, graphite and O₂ molecules.", "No moments survive from a start with parallel spins.", "The band gap is direct, at Γ. The conduction bands are as low at a point near k = (0.93, 0, −0.52), to within 0.01 eV. Here k is in the reciprocal axes of the conventional cell."]}, "run_times": {"relaxation_and_ground_state": ["The learned potential PET-MAD, first guess at the structure, which DFT may not use (66 atoms): 50 s on 4 vCPUs (Intel Xeon).", "r²SCAN+rVV10 single point, 2 runs (66 atoms, 18 k-points, spin-polarised): 14 to 18 s each on 16 vCPUs (AMD EPYC).", "r²SCAN+rVV10 relaxation, 3 runs (66 atoms): from 27 s (12 k-points, 13 steps) to 39 s (18 k-points, 13 steps) on 16 vCPUs (AMD EPYC), summing to 94 s.", "r²SCAN+rVV10 single point with band energies, 2 runs (66 atoms, 24 k-points): 28 s (bands at 47 k-points) and 28 s (bands at 24 k-points) on 16 vCPUs (AMD EPYC).", "Together these used 52 vCPU-minutes."]}}